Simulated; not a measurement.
{"formula": "BaNbSbO6", "space_group": "P-31c", "property": "point defect", "of": {"defect": "interstitial H"}, "method": {"name": "r²SCAN supercell at one k-point, searched from several starting structures in PBEsol, corrected for its size, and set against HSE06's band edges", "program": "VASP 6.6.1, with our DFT code for the band edges and the permittivity, and pydefect 0.10.1 for the correction"}, "notes": ["Charges from +1 to −1 were calculated, in a supercell of 72 atoms whose images lie 10.7 Å apart. There, at one mean-value k-point, away from Γ, VASP relaxed ten defect structures with PBEsol, and then, with r²SCAN, the best at each charge that the defect held. A relaxation stops, often at its first step in the second functional, once it is predicted to gain under 4 meV more in the first or 8 meV in the second, and that gain is counted. One that runs out of steps may have up to 50 meV left. The size correction (after Kumagai and Oba) uses a static permittivity of 12.2 to 15.5 by axis.", "Only its likeliest places were calculated, so a lower one may have been missed. Only the nearest neighbours are listed, so longer bonds may be left out. In such a compound of Nb, HSE06's gap may be too wide as well as too narrow, and the levels' depths err with it. The edges' error also passes into the formation energies of charged states, and of those with a shallow or localised carrier.", "The remaining notes are on the crystal's structure and ground state.", "In a wide-gap oxide of Ti, V, Nb, Ta, Mo or W, the gap in r²SCAN is typically 0 to 15% below the measured edge of absorption, by our tests."], "structure": {"cell": {"a": 5.368, "c": 11.401}, "sites": [["Ba", "2b", 0, 0, 0], ["Nb", "2c", "1/3", "2/3", 0.25], ["Sb", "2d", "2/3", "1/3", 0.25], ["O", "12i", 0.0012, 0.393, 0.6523]], "relaxed_in": "r²SCAN", "starting_structure": "a calculated one from the Alexandria database"}, "values": {"host_band_gap_eV": 4.21, "stable_charges": [1, 0], "further_charges_may_be_stable": true, "transition_levels": [{"charges": "+1/0", "above_valence_band_eV": 3.55, "below_conduction_band_eV": 0.65, "kind": "electron localised at the defect"}], "formation_energy_with_fermi_level_at_valence_band_top_eV": {"+1": -2.53, "0": 1.02, "-1": 5.33}, "formation_energy_with_fermi_level_in_mid_gap_eV": -0.43, "growth_for_these_energies": {"favours_the_defect": "most", "chemical_potentials_from_elements_at_0_K_eV": {"H": -0.71}, "in_equilibrium_with": ["H₂ gas at 1000 K and 1 bar"]}, "unpaired_electrons": {"+1": 0, "0": 1}, "capture_of_a_carrier": {"charge_before": 0, "captures": "hole", "zero_phonon_line_eV": 3.55, "relaxation_energy_eV": 0.62, "mean_phonon_energy_meV": 76, "huang_rhys_factor": 8.1, "classical_barrier_to_nonradiative_capture_eV": 3.5, "emission_peak_if_radiative_eV": 2.94, "emission_width_at_300_K_eV": 0.54}}, "ground_state": {"method": "r²SCAN", "program": "our DFT code", "energy_above_hull_meV_per_atom": 47, "magnetic_order": "none"}, "notes_on_the_results": {"notes": ["Aligned by the mean electrostatic potential, HSE06's valence-band top lies 0.77 eV below r²SCAN's, and its conduction-band bottom 0.35 eV above r²SCAN's, whose gap is 3.08 eV with the supercell's settings. These values leave out spin–orbit coupling, which hardly changes the ground state's gap. Unless it is said below, a deep level stays put while those edges move, so its depth changes by that edge's shift.", "At the level (+1/0) the electron is localised on a single Nb (one with 6 O neighbours). Its energy is taken from the orbital that it fills, in the distorted cell with that orbital empty, since r²SCAN would spread it out, and moves with the conduction-band bottom from r²SCAN to HSE06. It isn't known whether the defect can turn negative, since no starting structure put a second electron into the first one's distortion.", "At a charge of +1, it has 1 O at 0.99 Å. At a charge of 0 the defect has the localised electron. 54% of its orbital is on one Nb, with 9% on another Nb and 8% on one Sb, up to 5.2 Å away. The first Nb's 6 bonds to O, of 1.93 to 2.24 Å, lengthen by between 0.00 and 0.08 Å.", "At a charge of −1 it or the atoms near it can rearrange, but the best such structure that was found misses being stable by 0.11 eV where it comes nearest: it has 1 O at 1.00 Å.", "At a charge of 0 the defect can capture a hole from the valence-band top, which frees 3.55 eV. The atoms then move, by 2.7 amu^½ Å in mass-weighted distance, and give 0.62 eV to phonons, so the emission peaks at 2.94 eV. Of that relaxation, 0.31 eV is the correction for the cell's size, mostly for the ions' polarisation beyond it. The motion and its forces are only those within the cell. By the forces that set off that motion, the phonons' mean energy is 76 meV, and so the Huang–Rhys factor is 8.1. That makes the band 0.51 eV wide at half its height in the cold, and 0.54 eV at 300 K. The two states' parabolas cross 3.5 eV up, which is the classical barrier to capture without light. Any error in HSE06's gap passes into these energies. Stiff modes rule the phonons' mean energy, so the Huang–Rhys factor is a lower bound. The hole is taken from its band's edge, though by this method it first traps itself in this crystal, by 0.80 eV, which would lower the zero-phonon line by as much. In our tests in GaN, this method's emission peaks were 0.15 to 0.9 eV too low.", "Whether the perfect crystal traps an electron as deeply isn't known.", "H₂ is taken as no richer than at 1000 K and 1 bar, and all else is at 0 K. Steam and hydrogen's other gaseous compounds are counted only as solids at 0 K, so in a crystal that hydrogen reduces easily the true formation energy is higher. With the Fermi level less than 2.53 eV above the valence-band top its energy is below zero, so it would form until it had pushed the Fermi level back."], "on_the_method": {"known_error": "This sort of defect wasn't checked systematically, but donors' levels deeper than 0.1 eV were 0.4 eV from measured ones on average, and anion vacancies' 0.6 eV; formation energies were 0.5 eV off for Schottky and Frenkel pairs, nearly all in halides, and a like calculation of neutral oxygen vacancies was 0.8 eV off."}}, "run_times": {"this_property": ["Our DFT code, r²SCAN single point (18 atoms, 48 k-points): 11 s on 4 vCPUs (AMD EPYC).", "Our DFT code, HSE06 single point (18 atoms, 32 k-points): 29 s on 16 vCPUs (AMD EPYC).", "Our DFT code, r²SCAN single point with band energies (18 atoms, 75 k-points, bands at 4 k-points): 9 s on 4 vCPUs (AMD EPYC).", "Our DFT code, r²SCAN DFPT Γ-point phonons, permittivity and Born charges with their ground state (18 atoms, 48 k-points, further k-points of its own for the field's response): 33 s on 16 vCPUs (AMD EPYC).", "pydefect, finite-size charge corrections, 17 runs: 2 to 3 s each on 4 vCPUs, summing to 38 s.", "Its runs, timed or not, include those on the perfect crystal, and any on an element, but not those behind its hull of competing phases."]}}